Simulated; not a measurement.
{"formula": "InTiS2", "space_group": "R-3m", "property": "Bader charges", "method": {"name": "r²SCAN, with Bader's analysis of the density", "program": "our DFT code", "known_error": "In our tests on over 100 crystals, our DFT code's and VASP's mean charges of an element differed by 0.01 e in the median, and by about 0.3 e at most, in perchlorates, where our DFT code's match a calculation with all the electrons."}, "notes": ["A Bader charge is not an oxidation state: in a salt it's usually smaller, and in an alloy it also counts how the atoms share the space.", "Our own script averages the atoms' charges, and gives any maximum of the density on a bond between two like atoms of a non-metal or metalloid to those atoms.", "Electrons between the atoms, as in an electride, count as an atom's unless the density has a maximum there."], "values": {"mean_charges_e": {"In": 0.36, "Ti": 1.78, "S": -1.07}, "mean_basin_volumes_Å3": {"In": 28.4, "Ti": 8.8, "S": 24.1}}, "structure": {"cell": {"a": 3.386, "c": 25.791}, "sites": [["In", "3a", 0, 0, 0], ["Ti", "3b", 0, 0, 0.5], ["S", "6c", 0, 0, 0.1111]], "relaxed_in": "r²SCAN", "starting_structure": "a calculated one from the Alexandria database"}, "ground_state": {"method": "r²SCAN", "program": "our DFT code", "energy_above_hull_meV_per_atom": 19, "magnetic_order": "none"}, "notes_on_the_results": {"notes": ["The remaining notes are on the crystal's structure and ground state.", "The crystal's relaxation began in space group P1 with 4 atoms in the primitive cell, and ended within 0.03 Å of the higher symmetry of space group R-3m."]}, "run_times": {"this_property": ["Our DFT code, r²SCAN single point with Bader charges (4 atoms, 2,800 k-points): 16 s on 16 vCPUs (AMD EPYC)."]}}